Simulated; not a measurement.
{"formula": "LaCuO2", "space_group": "R-3m", "property": "the phonon spectrum, its stability, and the vibrational entropy and zero-point energy", "method": {"name": "harmonic phonons, starting from the crystal as relaxed in r²SCAN", "program": "dft", "settings": {"functional": "r2SCAN"}, "run_in": "r²SCAN", "as_run": ["Harmonic phonons with r²SCAN, by frozen waves at 8 distinct wavevectors, interpolated by phonopy from a superlattice that is at least 14 Å across. The LO–TO splitting is from Born charges and ε∞ found by perturbation theory with r²SCAN."], "by_quantity": ["standard entropy: r²SCAN, harmonic, at 298 K", "heat capacity: r²SCAN, harmonic, at constant volume, at 298 K", "highest phonon at Γ without LO–TO splitting: r²SCAN, harmonic"], "in_general": "Force constants come from frozen waves, after relaxing the crystal again if the functional is another, and the LO–TO splitting from Born charges. Anharmonicity is left out, so a structure that heat keeps stable can have imaginary modes. Soft modes depend strongly on the cell, and therefore on the functional. Nine in ten simple crystals' entropies lie within 6% of measured ones (76 tests; CRC Handbook; Robie and Hemingway, 1995). The DFT code gives the forces and Born charges. Our own scripts find the force constants and frequencies at the calculated wavevectors. phonopy interpolates between them, and the scripts sum over its modes."}, "notes": ["Harmonic phonons with r²SCAN, by frozen waves at 8 distinct wavevectors, interpolated by phonopy from a superlattice that is at least 14 Å across. The LO–TO splitting is from Born charges and ε∞ found by perturbation theory with r²SCAN.", "Dispersion: every mode's frequency in cm⁻¹ along three lines from Γ, in the reciprocal axes of the conventional cell, up to the wave that doubles the primitive cell. A point with * is interpolated. At ζ = 0 the modes have the field of a long wave along that line."], "values": {"has_no_imaginary_phonon_by_r²SCAN": true, "lowest_optical_phonon_at_Γ_(negative_if_imaginary)_by_r²SCAN_in_cm⁻¹": 115, "highest_phonon_at_Γ_without_the_LO_shift_by_r²SCAN_in_cm⁻¹": 651, "lowest_phonon_among_the_waves_that_double_the_cell_(negative_if_imaginary)_by_r²SCAN_in_cm⁻¹": 22, "most_imaginary_phonon_(negative_or_0_if_there_is_none)_by_r²SCAN_in_cm⁻¹": 0, "top_of_the_phonon_spectrum_by_r²SCAN_in_cm⁻¹": 709, "mean_phonon_frequency_by_r²SCAN_in_cm⁻¹": 268, "ratio_of_the_lowest_phonon_gap's_upper_edge_to_its_lower_(1_if_there_is_no_gap)_by_r²SCAN": 1.37, "zero-point_energy_by_r²SCAN_in_meV_per_atom": 49.9, "vibrational_entropy_at_298_K_by_r²SCAN_in_J/(K·mol_of_atoms)": 27.7, "harmonic_heat_capacity_at_298_K_by_r²SCAN_in_J/(K·mol_of_atoms)": 21.0}, "structure": {"cell": {"a": 3.852, "c": 16.89}, "sites": [["La", "3a", 0, 0, 0], ["Cu", "3b", 0, 0, 0.5], ["O", "6c", 0, 0, 0.3937]], "relaxed_in": "r²SCAN", "starting_structure": "a measured one from the Crystallography Open Database"}, "notes_on_the_results": {"notes": ["Stability: no mode is imaginary at the wavevectors that were calculated, and the interpolation finds none between them, though it can miss a weak instability to a uniform strain.", "At Γ the optical modes are at 115 (×2), 194, 282 (×2), 302 (×2), 617 and 651 cm⁻¹. That is without the field of a longitudinal wave, with which the highest is 700 cm⁻¹. The whole spectrum's top is 709 cm⁻¹.", "On the zone's boundary, where a wave doubles the cell, the lowest mode at each point is 22 cm⁻¹ at q = (0, 1/2, 1), 31 cm⁻¹ at q = (0, 0, 3/2) and 73 cm⁻¹ at q = (1/2, 0, 1/2). The softest has 61% of its kinetic energy on La and 31% on Cu. Here q is in the reciprocal axes of the conventional cell.", "Branches, with each element's share of their kinetic energy: 10 from 0 to 434 cm⁻¹ (43% O, 30% La, 27% Cu); 2 from 594 to 709 cm⁻¹ (86% O, 13% Cu). The gap between them is 160 cm⁻¹ wide, and the frequency of its upper edge is 1.37 times that of its lower edge.", "The mean frequency is 268 cm⁻¹. By element it is 129 for La, 163 for Cu and 391 for O. At 298 K the root-mean-square displacement along one axis, averaged over all directions, is 0.094 Å for La, 0.116 Å for Cu and 0.100 Å for O.", "The zero-point energy is 49.9 meV per atom, and the vibrational free energy, with it, is 6 meV per atom at 298 K, −107 at 600 K and −315 at 1000 K. At 298 K the entropy is 27.7 and the heat capacity at constant volume 21.0 J/(K·mol of atoms), which is 84% of 3R. These leave out anharmonicity and thermal expansion.", "Along (ζ, 0, 0), ζ = 0: 0 (×3), 115, 133, 194, 282, 302 (×2), 421, 617, 651; ζ = 3/8*: 50, 80, 91, 115, 163, 202, 271, 275, 305, 428, 609, 631; ζ = 3/4: 78, 79, 104, 106, 143, 182, 251, 294, 323, 385, 609, 668; ζ = 9/8*: 51, 67, 108, 110, 113, 196, 249, 306, 325, 327, 629, 691; ζ = 3/2: 22, 86, 91, 119, 147, 217, 275, 292, 301, 417, 604, 633.", "Along (ζ, ζ, 0), ζ = 0: as above; ζ = 1/6*: 39, 76, 94, 117, 170, 175, 277, 294, 296, 423, 622, 625; ζ = 1/4: 48, 92, 92, 134, 168, 195, 254, 294, 302, 431, 602, 630; ζ = 1/3*: 48, 93, 93, 145, 180, 186, 246, 295, 306, 433, 594, 634; ζ = 1/2: 22, 86, 91, 119, 147, 217, 275, 292, 301, 417, 604, 633.", "Along (0, 0, ζ), ζ = 0: 0 (×3), 115 (×2), 242, 282 (×2), 302 (×2), 651, 700; ζ = 3/8*: 12 (×2), 46, 114 (×2), 237, 271 (×2), 311 (×2), 650, 702; ζ = 3/4*: 23 (×2), 89, 111 (×2), 225, 255 (×2), 322 (×2), 647, 705; ζ = 9/8*: 29 (×2), 108 (×2), 125, 207, 243 (×2), 330 (×2), 644, 708; ζ = 3/2: 31 (×2), 107 (×2), 144, 194, 239 (×2), 332 (×2), 643, 709."]}, "run_times": {"this_calculation": ["r²SCAN single point, 34 runs: from 14 s (4 atoms, 256 k-points) to 2.3 min (16 atoms, 64 k-points) on 4 vCPUs, summing to 35 min.", "r²SCAN DFPT permittivity and Born charges with their ground state (4 atoms, 196 k-points, 256-point k-mesh for the field's response in a reduced basis): 1.9 min on 4 vCPUs (AMD EPYC).", "phonopy, phonon spectrum and thermal properties from given force constants (4 atoms): 2 s on 4 vCPUs (AMD EPYC).", "phonopy, phonon dispersion from given force constants (4 atoms): 1 s on 4 vCPUs (AMD EPYC).", "Together these used 2.5 vCPU-hours."]}}